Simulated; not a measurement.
{"formula": "C14H16N2S", "space_group": "P-1", "property": "Bader charges", "method": {"name": "r²SCAN+rVV10, with Bader's analysis of the density", "program": "our DFT code", "known_error": "In our tests on over 100 crystals, our DFT code's and VASP's mean charges of an element differed by 0.01 e in the median, and by about 0.3 e at most, in perchlorates, where our DFT code's match a calculation with all the electrons."}, "notes": ["Sites are numbered by element in the order of the structure's list, and are given only where an element's atoms differ by 0.05 e or more.", "A Bader charge is not an oxidation state: in a salt it's usually smaller, and in an alloy it also counts how the atoms share the space.", "Our own script averages the atoms' charges, and gives any maximum of the density on a bond between two like atoms of a non-metal or metalloid to those atoms.", "The remaining notes are on the crystal's structure and ground state.", "In a crystal of molecules, the gap in r²SCAN+rVV10 was typically 35 to 45% narrower than by G₀W₀ in our tests."], "values": {"mean_charges_e": {"C": 0.08, "H": 0.09, "N": -1.32, "S": 0.17}, "charges_of_unlike_sites_e": {"C1": -0.06, "C2": -0.02, "C3": -0.02, "C4": -0.07, "C5": 0.07, "C6": -0.03, "C7": -0.05, "C8": 0.05, "C9": 0.47, "C10": -0.05, "C11": -0.03, "C12": -0.05, "C13": -0.26, "C14": 1.11, "H1": 0.03, "H2": 0.01, "H3": 0.01, "H4": 0.01, "H5": 0.01, "H6": 0.06, "H7": 0.06, "H8": 0.02, "H9": 0.05, "H10": 0.45, "H11": 0.1, "H12": 0.51, "H13": 0.0, "H14": 0.04, "H15": 0.02, "H16": 0.05}, "mean_basin_volumes_Å3": {"C": 9.8, "H": 6.1, "N": 16.3, "S": 28.1}}, "structure": {"cell": {"a": 5.672, "b": 10.254, "c": 11.731, "alpha": 64.99, "beta": 78.19, "gamma": 88.48}, "sites": [["C", "2i", 0.0185, 0.3933, 0.363], ["C", "2i", 0.0018, 0.826, 0.8845], ["C", "2i", 0.0161, 0.0367, 0.6626], ["C", "2i", 0.0422, 0.2991, 0.3045], ["C", "2i", 0.1253, 0.897, 0.7387], ["C", "2i", 0.1477, 0.7996, 0.6711], ["C", "2i", 0.1957, 0.6102, 0.5524], ["C", "2i", 0.2102, 0.8927, 0.9146], ["C", "2i", 0.3274, 0.7983, 0.0206], ["C", "2i", 0.3606, 0.8028, 0.5853], ["C", "2i", 0.3572, 0.9282, 0.7764], ["C", "2i", 0.3851, 0.7091, 0.5265], ["C", "2i", 0.3831, 0.8332, 0.1121], ["C", "2i", 0.4693, 0.3931, 0.8867], ["H", "2i", 0.0006, 0.7084, 0.9262], ["H", "2i", 0.003, 0.1091, 0.7102], ["H", "2i", 0.1268, 0.0933, 0.5656], ["H", "2i", 0.1798, 0.1436, 0.0885], ["H", "2i", 0.164, 0.9847, 0.3474], ["H", "2i", 0.1666, 0.471, 0.3405], ["H", "2i", 0.2083, 0.3057, 0.2364], ["H", "2i", 0.161, 0.9907, 0.9264], ["H", "2i", 0.2162, 0.5359, 0.5078], ["H", "2i", 0.2589, 0.5534, 0.7993], ["H", "2i", 0.3471, 0.93, 0.1255], ["H", "2i", 0.3737, 0.5708, 0.9204], ["H", "2i", 0.4443, 0.0367, 0.7206], ["H", "2i", 0.5116, 0.8767, 0.5673], ["H", "2i", 0.4906, 0.849, 0.7783], ["H", "2i", 0.4462, 0.2884, 0.5381], ["N", "2i", 0.3678, 0.5188, 0.8626], ["N", "2i", 0.408, 0.6691, 0.0229], ["S", "2i", 0.4507, 0.2976, 0.7947]], "relaxed_in": "r²SCAN+rVV10", "starting_structure": "a measured one from the Crystallography Open Database"}, "ground_state": {"method": "r²SCAN+rVV10", "program": "our DFT code", "energy_above_hull_meV_per_atom": 170, "magnetic_order": "none"}, "notes_on_the_results": {"notes": ["The basins leave out 2% of the cell, where the density is under 0.001 electrons per bohr³.", "The remaining notes are on the crystal's structure and ground state.", "Its volume ends 8% smaller than in the measured structure from which it began. The calculation leaves out thermal and zero-point expansion."]}, "run_times": {"this_property": ["Our DFT code, r²SCAN+rVV10 single point with Bader charges (66 atoms, 72 k-points): 38 s on 16 vCPUs (AMD EPYC)."]}}